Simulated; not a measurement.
{"property": "core-level binding energies and their shifts (XPS)", "surface": "β-Si₃N₄(0001) with 6.0 NH₂ and 6.0 NH per nm²", "species": "CH2 (methylene), after a reaction on the surface. It has become CH3 (with H from the slab, bonded to the surface's N). Within the slab 1 N–H bond opened.", "structure_from": "r²SCAN+rVV10 in our DFT code relaxed it, after a search with a learned potential. That search was for the whole adsorbate and met this product on the way, so other products may lie lower, and the barrier to it wasn't calculated. In that functional it lies at -3.92 eV from the clean slab and the free adsorbate.", "series": ["Core levels of the products of the adsorption of CHx on β-Si₃N₄(0001) with 6.0 NH₂ and 6.0 NH per nm², changing the number of H", "Core levels of the products of the adsorption of CH2 on the metals, nitrides and oxides that meet in selective deposition, changing the surface"], "slab": "The slab was cut from the bulk crystal, with five atomic planes. Its lowest layers are held at the bulk's places, and their cut bonds are capped with H. Its top was annealed with the learned potential PET-MAD-S 1.6, and r²SCAN+rVV10 then chose among several forms. Here its cell has 45 Si, 69 N, 47 H and C in all, on 1.50 nm², which makes 0.67 of the added species per nm². The crystal's own narrow channels run straight through the slab, to its held back.", "definition": "A binding energy is the energy that takes one electron out of that atom's core shell, with the other electrons relaxed and the nuclei held, as in the main line of an X-ray photoelectron spectrum (XPS). It counts from the clean face's vacuum level, with the substrate's own lines held where they are on the clean face, as spectra are aligned in practice. A measured spectrum counts from the sample's Fermi level, and so lies several eV lower, so it's the distances between the lines here, the substrate's included, that compare with one. A shift is this line less the other, so that a positive one is a higher binding energy. Its initial-state part is the change in the depth of the shell's Kohn–Sham level without a hole, and its final-state part is the rest, which is negative where the hole is better screened. Satellites, multiplets and vibrations are left out.", "method": "Plane-wave PAW DFT in VASP 6.6.1, in r²SCAN, HSE06 and PBEsol, all on that one structure, with a cutoff of 450 eV, real-space projectors, Gaussian smearing of 0.05 eV, the Γ point, and the Coulomb kernel cut off across the vacuum. The PAW files are Si_GW, N_GW, H and C. Each energy is the difference of two self-consistent total energies, with and without the hole (ΔSCF). The hole is spherical and has no spin, and the rest of the core is frozen. The runs have no spin. The electron leaves the slab. Our own classical correction turns the thin slab, with a hole in every cell, into a thick solid with one hole. It treats the hole as a charge in a layered dielectric (after Komsa and Pasquarello, Phys. Rev. Lett. 110, 095505, 2013), whose permittivity is the slab's own answer to a field in r²SCAN. With a hole the bands' fillings are held, with few or no empty bands, so VASP's warnings of too few bands and of their order are expected. The energy is minimised until a step gains under 3 meV, or for at most 16 steps (twice, if those still gain over 30), in PBEsol from the ground state's orbitals, and then in each other functional from the last one's. That aims at the state which grows out of the ground state, though where the hole pulls an empty level down, electrons can drift into it. Charges are Bader's, from critic2, and count the hole's own. They're only a rough guide to a shift, since a hole makes its atom's basin swell, and the border between two atoms of one element moves easily. So a species' gain of Bader electrons overstates what the hole draws from the slab, most of all where its atom is bonded to the surface. A bond here is a distance within about 0.4 Å of the sum of two covalent radii.", "scale": "The calculation gives only differences, so each functional is made to match one measured line of each element, which no shift depends on: C 1s at 290.84 eV in CH4 gas (as given by Wang and Chong, 2025); N 1s at 405.52 eV in NH3 gas (as given by Jana and Herbert, 2023); Si 2p3/2 at 107.1 eV in SiH4 gas (our estimate from the 107.3 eV that Ozaki et al., 2016 give for Si 2p, which we take for the doublet's centre).", "known_errors": "Our lab check was on OH, water and small molecules on oxides, half of them on TiO₂. r²SCAN missed 14 measured shifts between two lines of one element in one sample by 0.30 eV on average, or 11% of their mean size (HSE06 by 0.31 eV and PBEsol by 0.29 eV), and by 1.1 at most, and had the right sign in 14 of the 14 of 0.2 eV or more. It missed 4 distances between lines of unlike elements by 0.34 eV on average, or 0.16% (HSE06 by 0.26 eV and PBEsol by 0.53 eV), and by 0.5 at most. That met our own marks. It had no case like this one, with such a species on this sort of substrate, so these values' errors may be larger. On the molecules by which we chose the PAW files, r²SCAN's shifts differed on average from those of all-electron PySCF, whose whole core relaxes, by 0.05 eV for C (1%; 10 molecules; 0.03 eV in the final-state part alone), 0.04 eV for N (1%; 8 molecules; 0.02 eV in the final-state part alone) and 0.18 eV for Si (7%; 6 molecules; 0.11 eV in the final-state part alone). In tests on a few insulators and semiconductors, a line moved by 0.03 eV on average and 0.16 at most with the holes twice as far apart, at the same coverage (21 holes, in PBEsol); by 0.03 eV on average and 0.10 at most with a thicker slab (9 holes, in PBEsol); by 0.01 eV on average and 0.08 at most with a finer k-mesh (15 holes, in PBEsol); by 0.03 eV on average and 0.13 at most with a cutoff of 600 eV and exact projectors (9 holes, in r²SCAN). Between our thin slabs of one compound, the distance of the substrate's own lines from each other varies by up to about 0.4 eV (0.7 in SrTiO₃). No shift of a surface species from a free molecule was checked against measurements, and such a one also has the error of the face's vacuum level. The lines are for this coverage, and include the field of the species in the other cells. In three PBEsol tests outside metals, a quarter of the coverage moved a line by 0.14 to 0.37 eV, or 14 to 27% of the species' change to the vacuum level. A line also depends on its structure: bonds 0.02 Å shorter moved one molecule's Hf 4f by 0.22 eV.", "substrate": {"about": "Its own lines are of a hole on one atom near the clean slab's middle, which is only 4 Å under its outermost atoms, moved by their initial-state shifts to the mean of that element's atoms there.", "binding_energy_eV": {"Si 2p3/2": {"r²SCAN": 104.67, "HSE06": 104.68, "PBEsol": 104.55}, "N 1s": {"r²SCAN": 400.42, "HSE06": 400.44, "PBEsol": 400.55}}, "standard_deviation_of_those_atoms'_levels_in_r²SCAN_eV": {"Si": 0.05, "N": 0.1}, "electronic_permittivity_in_the_slab's_middle_in_r²SCAN": 4.0, "change_of_the_vacuum_level_from_the_clean_face's_in_r²SCAN_eV": 0.07}, "lines": [{"line": "C 1s", "atom": "C1", "which_is": "C in CH3, bonded to 3 H, and to N of the surface", "atoms_like_it_with_itself": 1, "bond_lengths_ang": {"H": [1.09, 1.09, 1.1], "surface N": [1.46]}, "height_over_the_clean_face's_outermost_heavy_atom_ang": 1.3, "binding_energy_eV": {"r²SCAN": 289.86, "HSE06": 289.86, "PBEsol": 289.8}, "shifts": [{"from": "free CH4's C bonded to 4 H", "eV": {"r²SCAN": -0.98, "HSE06": -0.98, "PBEsol": -1.04}, "initial-state_part_in_r²SCAN_eV": 0.68, "final-state_part_in_r²SCAN_eV": -1.66}], "in_r²SCAN": {"bader_charge_without_and_with_the_hole_e": [0.43, -0.75], "species'_gain_of_bader_electrons_with_the_hole": 0.67, "correction_for_the_hole's_images_already_included_eV": 2.25}}, {"line": "N 1s", "atom": "N2", "which_is": "surface N bonded to H and Si, and to C of the species", "atoms_like_it_with_itself": 1, "bond_lengths_ang": {"H": [1.01], "Si": [1.73], "species C": [1.46]}, "hydrogen_bonds": ["accepted from N, 2.27 Å from the H", "donated to N, 2.09 Å from the H"], "height_over_the_clean_face's_outermost_heavy_atom_ang": 0.0, "binding_energy_eV": {"r²SCAN": 401.88, "HSE06": 401.89, "PBEsol": 401.95}, "shifts": [{"from": "the substrate's own line", "eV": {"r²SCAN": 1.46, "HSE06": 1.45, "PBEsol": 1.4}, "initial-state_part_in_r²SCAN_eV": 0.72, "final-state_part_in_r²SCAN_eV": 0.74}], "in_r²SCAN": {"bader_charge_without_and_with_the_hole_e": [-1.6, -1.38], "correction_for_the_hole's_images_already_included_eV": 2.09}}], "agreement_of_the_functionals": {"shifts_whose_sign_they_agree_on": 2, "shifts_whose_sign_they_disagree_on": 0, "their_mean_span": "0.06 eV, or 5% of the shifts' mean size"}, "clean_face's_top_atoms'_binding_energies_in_r²SCAN_eV": ["N bonded to 2 H and Si, 0.0 Å deep: 402.16", "N bonded to H and 2 Si, 1.5 Å deep: 400.95", "N bonded to 3 Si, 1.2 Å deep: 400.59", "N bonded to 3 Si, 2.9 Å deep: 400.64"], "structure": {"about": "In Å, with z along the outward normal. The atoms with lines are numbered, and the rest of the species and the slab's nearest atoms follow.", "cell_ang": [[13.158, 0.0, 0.0], [-6.579, 11.395, 0.0], [0.0, 0.0, 21.0]], "atoms": ["C1 0.00 0.00 0.00", "N2 0.23 -0.58 -1.31", "H 0.42 1.01 0.04", "H -1.06 0.08 0.27", "H 0.50 -0.59 0.77", "H 0.01 -1.57 -1.34", "Si -0.29 0.27 -2.72", "H 2.30 -0.13 -2.12", "H 2.09 2.66 -0.46", "H -1.20 2.89 -0.46", "H -3.09 -0.59 -1.19", "N 0.37 1.86 -2.57", "H 1.13 -3.10 -2.14", "N 0.12 -0.57 -4.18", "N 0.36 -3.03 -2.80", "N -1.99 0.49 -2.80", "H -2.32 1.18 -2.13", "N 2.73 0.50 -2.80", "N 2.51 2.98 -1.32", "N -1.68 3.14 -1.31", "Si 0.84 -2.14 -4.19", "Si 2.07 2.08 -2.72", "N -4.07 -0.81 -1.32"]}, "run_times": ["the ground state of a slab in VASP, in PBEsol and then r²SCAN and then HSE06, with its answer to a field (162 atoms): 1,264 s on 16 vCPUs (AMD EPYC).", "a core hole of a slab in VASP, in PBEsol and then r²SCAN and then HSE06, 2 runs (162 atoms): 1,009 to 1,034 s each on 16 vCPUs (AMD EPYC)."]}